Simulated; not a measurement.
{"formula": "In5Bi6", "space_group": "Immm", "property": "Bader charges", "method": {"name": "r²SCAN+rVV10, with Bader's analysis of the density", "program": "our DFT code", "known_error": "In our tests on over 100 crystals, our DFT code's and VASP's mean charges of an element differed by 0.01 e in the median, and by about 0.3 e at most, in perchlorates, where our DFT code's match a calculation with all the electrons."}, "notes": ["Sites are numbered by element in the order of the structure's list, and are given only where an element's atoms differ by 0.05 e or more.", "A Bader charge is not an oxidation state: in a salt it's usually smaller, and in an alloy it also counts how the atoms share the space.", "Our own script averages the atoms' charges, and gives any maximum of the density on a bond between two like atoms of a non-metal or metalloid to those atoms.", "Electrons between the atoms, as in an electride, count as an atom's unless the density has a maximum there.", "The values leave out spin–orbit coupling."], "values": {"mean_charges_e": {"In": 0.16, "Bi": -0.13}, "charges_of_unlike_sites_e": {"In1": 0.12, "In2": 0.19, "In3": 0.14, "Bi1": 0.04, "Bi2": -0.21}, "mean_basin_volumes_Å3": {"In": 26.1, "Bi": 33.1}}, "structure": {"cell": {"a": 4.288, "b": 9.027, "c": 17.01}, "sites": [["In", "2a", 0, 0, 0], ["In", "4i", 0, 0, 0.2784], ["In", "4j", 0.5, 0, 0.1376], ["Bi", "4h", 0, 0.1697, 0.5], ["Bi", "8l", 0, 0.2812, 0.1421]], "relaxed_in": "r²SCAN+rVV10", "starting_structure": "a calculated one from the Alexandria database"}, "ground_state": {"method": "r²SCAN+rVV10", "program": "our DFT code", "energy_above_hull_meV_per_atom": 97, "magnetic_order": "none"}, "notes_on_the_results": {"notes": ["The remaining notes are on the crystal's structure and ground state.", "The crystal's relaxation began in space group C2/m with 11 atoms in the primitive cell, and ended within 0.03 Å of the higher symmetry of space group Immm."]}, "run_times": {"this_property": ["Our DFT code, r²SCAN+rVV10 single point with Bader charges (11 atoms, 288 k-points): 16 s on 16 vCPUs (AMD EPYC)."]}}